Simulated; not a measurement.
{"formula": "Ti2CoGe2", "space_group": "C2/m", "property": "magnetic ground state among collinear orders", "method": {"name": "r²SCAN", "program": "dft", "known_error": "On metals of V to Ni other than oxides and halides in our tests, it told rightly whether a magnet has a net moment or is an antiferromagnet in 82 of 96, made strong magnets' net moments 14% too large on average, and gave moments to 13 of 22 that have no magnetic order. Its competing phases and elements may have used any of our builds. Put on one zero, their energies agreed within 0.13 meV per atom in nine of ten, but about one magnetic run in fifty ended in another state."}, "notes": ["r²SCAN puts the magnetic metals Cr, Fe and Co too low in energy beside many of their compounds, so one that has been made can seem unstable, most of all where that element is among its competing phases.", "This is the lowest state found from seven collinear starts."], "values": {"magnetic_order": "none", "kind_of_order_is_decided_in_this_method": true, "net_moment_μB_per_formula_unit": 0.0}, "structure": {"cell": {"a": 9.375, "b": 3.794, "c": 9.205, "beta": 116.26}, "sites": [["Ti", "4i", 0.0073, 0, 0.1731], ["Ti", "4i", 0.1806, 0, 0.6162], ["Co", "4i", 0.2859, 0, 0.1729], ["Ge", "4i", 0.3481, 0, 0.9456], ["Ge", "4i", 0.4591, 0, 0.616]], "relaxed_in": "r²SCAN", "starting_structure": "a guess, made by putting other elements into a structure that a learned potential had relaxed, and scaling its cell"}, "ground_state": {"method": "r²SCAN", "program": "dft", "energy_above_hull_meV_per_atom": 72}}